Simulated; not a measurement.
{"series": "H, at the dangling bond that H131 leaves in a stack of nitrided SiO₂ on Si(110), and in stacks of the same bonding, by the channel's share of Ge", "what_changes": "the channel's share of Ge", "about": "These values are gathered from the members' own records, and the series may have further members that aren't given here. A pair of members is compared in the methods that have both. The methods disagree on it if two put it in opposite orders, each by more than any stated margin, and it's otherwise too close to tell if one is within that margin. Signs are counted likewise. A percentage is null where the mean size is within the margin. Agreement between methods doesn't show that they're right.", "quantities": [{"quantity": "the binding energy against the free atoms or radicals, in eV, with the Fermi level at mid-gap in the material that each member names", "methods_and_checks": ["Plane-wave PAW DFT, with waves that fade out about a cutoff of 510 eV and end at 561, the one k-point (¼, ¼, ¼) and 0.01 eV of Gaussian smearing. The meta-GGA r²SCAN and the screened hybrid HSE06 each relaxed all the atoms, at a fixed lattice. The learned potential PET-MAD proposed the forms. Each defect is in its lowest held charge, and a group such as OH is whole unless a note says otherwise. A layer's band edges are calculated apart, in the same functional on a k-mesh, and lined up by the potential at its inner atoms. They are the bulk material's, and lack a thin layer's confinement, though a monolayer's are those of the lone sheet. A crystal's have r²SCAN's shift from spin–orbit coupling, which nothing else has, and a glass's lie in the tails of its bands. Against 10 measured activation energies of H₂'s reaction with dangling bonds and of the H's loss, with zero-point terms, HSE06 was 0.35 eV off on average (16% of their size). That missed our marks, but beat predicting no change between like cases. The others' mean misses were: HISS 0.36 eV (17%), r²SCAN 0.39 eV (18%). At the Si and Ge of a channel, its barriers counted from H₂ in the gas were on average 0.33 eV too low (21%), and its energies to free an H atom 0.48 eV too high (18%). Some of the measured barriers count from H₂ dissolved in the oxide, which could move that first error by 0.1 eV (6%) either way. Those are all in Si, SiGe, SiC or SiO₂, and no other material's, passivant's or step's energy was checked. r²SCAN's anharmonic X–H stretches were on average 2.6% from 12 measured ones, some of them on free surfaces. That failed our check, as it did no better between like cases than predicting no change. Against 10 measured levels of dangling bonds at Si and SiC under SiO₂, HSE06 was 0.58 eV off on average (28% of the gap). That failed our check, as it did no better between like cases than predicting no change. On Si its +1/0 levels were on average 0.31 eV too low (28%), and its 0/−1 levels 0.13 eV too high (12%). On SiC those of a C adatom over a second-layer C, which may not be the measured centre, were 2.01 eV too high (62%). Against 46 measured levels of main-group defects in bulk crystals, placed in the middle of such stacks' channels, HSE06 gave a value for 43, and was 0.13 eV off on average (7% of the gap). That missed our marks, but beat predicting no change between like cases. Against 24 measured levels of transition metals placed likewise, HSE06 was 0.18 eV off on average (13% of the gap). That passed our check. Against 9 measured levels in insulators, which are less surely assigned, HSE06 gave a value for 7, and was 0.54 eV off on average (8% of the insulator's calculated gap), mostly too low. That missed our marks, but beat predicting no change between like cases. Against 36 measured valence offsets at insulators, HSE06 was 0.73 eV off on average (36% of their size), mostly too low. That missed our marks, but beat predicting no change between like cases. HSE06's isotropic hyperfine couplings were a median of 22% from 9 measured ones. That missed our marks, but beat predicting no change between like cases."], "members": [{"member": "0%: a dangling bond on N, backed by two Si, with Si", "note": "At mid-gap HSE06 has the charge +1 when bare, and 0 with the passivant. Bare: In HSE06's charge +1 and 0 every held start rebonded, so that the defect left the site at which it was made, or spread into the glass. A level to a charge that stayed includes that rearrangement, which needn't be undone when the carrier returns.", "HSE06": 3.39, "HISS": 3.48, "r²SCAN": 3.35}, {"member": "25%: a dangling bond on N, backed by two Si, with Si₀.₇₅Ge₀.₂₅", "note": "Bare: In HSE06's charge +1 and 0 every held start rebonded, so that the defect left the site at which it was made, or spread into the glass. A level to a charge that stayed includes that rearrangement, which needn't be undone when the carrier returns.", "HSE06": 3.44, "HISS": 3.51, "r²SCAN": 3.37}], "agreement": {"margin": 0.05, "all methods": {"on_each_member's_sign": {"agree": 2, "disagree": 0}, "on_each_pair's_order": {"agree": 0, "disagree": 0, "too_close_to_tell": 1}}, "HISS against HSE06": {"on_each_member's_sign": {"agree": 2, "disagree": 0}, "on_each_pair's_order": {"agree": 0, "disagree": 0, "too_close_to_tell": 1}, "mean_difference": 0.08, "mean_absolute_difference_as_percent_of_the_mean_size": 2.3, "mean_absolute_difference_in_changes_between_members_as_percent_of_their_mean_size": null}, "r²SCAN against HSE06": {"on_each_member's_sign": {"agree": 2, "disagree": 0}, "on_each_pair's_order": {"agree": 0, "disagree": 0, "too_close_to_tell": 1}, "mean_difference": -0.055, "mean_absolute_difference_as_percent_of_the_mean_size": 1.6, "mean_absolute_difference_in_changes_between_members_as_percent_of_their_mean_size": null}}}, {"quantity": "the energy that passivation takes up, in eV, with atoms exchanged with their elements and the Fermi level at mid-gap in the material that each member names", "methods_and_checks": ["Plane-wave PAW DFT, with waves that fade out about a cutoff of 510 eV and end at 561, the one k-point (¼, ¼, ¼) and 0.01 eV of Gaussian smearing. The meta-GGA r²SCAN and the screened hybrid HSE06 each relaxed all the atoms, at a fixed lattice. The learned potential PET-MAD proposed the forms. Each defect is in its lowest held charge, and a group such as OH is whole unless a note says otherwise. A layer's band edges are calculated apart, in the same functional on a k-mesh, and lined up by the potential at its inner atoms. They are the bulk material's, and lack a thin layer's confinement, though a monolayer's are those of the lone sheet. A crystal's have r²SCAN's shift from spin–orbit coupling, which nothing else has, and a glass's lie in the tails of its bands. Against 10 measured activation energies of H₂'s reaction with dangling bonds and of the H's loss, with zero-point terms, HSE06 was 0.35 eV off on average (16% of their size). That missed our marks, but beat predicting no change between like cases. The others' mean misses were: HISS 0.36 eV (17%), r²SCAN 0.39 eV (18%). At the Si and Ge of a channel, its barriers counted from H₂ in the gas were on average 0.33 eV too low (21%), and its energies to free an H atom 0.48 eV too high (18%). Some of the measured barriers count from H₂ dissolved in the oxide, which could move that first error by 0.1 eV (6%) either way. Those are all in Si, SiGe, SiC or SiO₂, and no other material's, passivant's or step's energy was checked. r²SCAN's anharmonic X–H stretches were on average 2.6% from 12 measured ones, some of them on free surfaces. That failed our check, as it did no better between like cases than predicting no change. Against 10 measured levels of dangling bonds at Si and SiC under SiO₂, HSE06 was 0.58 eV off on average (28% of the gap). That failed our check, as it did no better between like cases than predicting no change. On Si its +1/0 levels were on average 0.31 eV too low (28%), and its 0/−1 levels 0.13 eV too high (12%). On SiC those of a C adatom over a second-layer C, which may not be the measured centre, were 2.01 eV too high (62%). Against 46 measured levels of main-group defects in bulk crystals, placed in the middle of such stacks' channels, HSE06 gave a value for 43, and was 0.13 eV off on average (7% of the gap). That missed our marks, but beat predicting no change between like cases. Against 24 measured levels of transition metals placed likewise, HSE06 was 0.18 eV off on average (13% of the gap). That passed our check. Against 9 measured levels in insulators, which are less surely assigned, HSE06 gave a value for 7, and was 0.54 eV off on average (8% of the insulator's calculated gap), mostly too low. That missed our marks, but beat predicting no change between like cases. Against 36 measured valence offsets at insulators, HSE06 was 0.73 eV off on average (36% of their size), mostly too low. That missed our marks, but beat predicting no change between like cases. HSE06's isotropic hyperfine couplings were a median of 22% from 9 measured ones. That missed our marks, but beat predicting no change between like cases."], "members": [{"member": "0%: a dangling bond on N, backed by two Si, with Si", "note": "At mid-gap HSE06 has the charge +1 when bare, and 0 with the passivant. Bare: In HSE06's charge +1 and 0 every held start rebonded, so that the defect left the site at which it was made, or spread into the glass. A level to a charge that stayed includes that rearrangement, which needn't be undone when the carrier returns.", "HSE06": -1.12, "HISS": -1.21, "r²SCAN": -1.01}, {"member": "25%: a dangling bond on N, backed by two Si, with Si₀.₇₅Ge₀.₂₅", "note": "Bare: In HSE06's charge +1 and 0 every held start rebonded, so that the defect left the site at which it was made, or spread into the glass. A level to a charge that stayed includes that rearrangement, which needn't be undone when the carrier returns.", "HSE06": -1.17, "HISS": -1.25, "r²SCAN": -1.04}], "agreement": {"margin": 0.05, "all methods": {"on_each_member's_sign": {"agree": 2, "disagree": 0}, "on_each_pair's_order": {"agree": 0, "disagree": 0, "too_close_to_tell": 1}}, "HISS against HSE06": {"on_each_member's_sign": {"agree": 2, "disagree": 0}, "on_each_pair's_order": {"agree": 0, "disagree": 0, "too_close_to_tell": 1}, "mean_difference": -0.085, "mean_absolute_difference_as_percent_of_the_mean_size": 7.4, "mean_absolute_difference_in_changes_between_members_as_percent_of_their_mean_size": null}, "r²SCAN against HSE06": {"on_each_member's_sign": {"agree": 2, "disagree": 0}, "on_each_pair's_order": {"agree": 0, "disagree": 0, "too_close_to_tell": 1}, "mean_difference": 0.12, "mean_absolute_difference_as_percent_of_the_mean_size": 10.5, "mean_absolute_difference_in_changes_between_members_as_percent_of_their_mean_size": null}}}]}